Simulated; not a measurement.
{"formula": "MgAuIn", "space_group": "P-62m", "property": "orbital make-up of the electronic states", "method": {"name": "r²SCAN, with Löwdin's projections of the states", "program": "our DFT code", "known_error": "In our tests on 61 crystals, our DFT code and VASP agreed within 0.05 eV on a centre and 1 point on a share nine times in ten, but another choice of orbitals often changes a share by 10 to 60% of itself, and typically moves a centre by 0.1 eV, or by 0.3 for an early metal's d and 0.7 for a metal's p."}, "notes": ["Our DFT code projects the states on free atoms' orbitals, made orthogonal by Löwdin's method, and our own script averages over energy, so counts and shares are approximate.", "A shell's centre is the mean energy of the middle 80% of its filled states, over all its element's atoms, and its marks are the means around their 10% and 90% points. Its count includes its share of the bonds, so a formally empty shell has one too.", "Energies are from the Fermi level, and states are counted down to −12 eV, or −17 for In 5s and In 5p. A shell may have gaps between its marks, so its centre is a mean and needn't be a level. Weight in a distant band can pull a mark far out, and the centre too.", "Densities of states are of both spins, and are converged to about 5%, except beside narrow peaks and in dips. Those at the Fermi level are averaged over about 0.1 eV, so beside a steep edge they take in its tail.", "The rest of the states lies in shells that aren't named, such as most elements' outer s, or in no orbital, as between the atoms. Most metals' empty p shells aren't projected on, so their neighbours' counts and shares take in part of that weight.", "These states are calculated without spin–orbit coupling, which would split Au 5d and In 5p."], "structure": {"cell": {"a": 7.722, "c": 3.522}, "sites": [["Mg", "3f", 0.3836, 0, 0], ["Au", "1a", 0, 0, 0], ["Au", "2d", "1/3", "2/3", 0.5], ["In", "3g", 0.7163, 0, 0.5]], "relaxed_in": "r²SCAN", "starting_structure": "a calculated one from the Open Quantum Materials Database"}, "values": {"filled_shells": {"Au 5d": {"electrons_per_atom": 9.7, "centre_eV": -5.21, "lower_mark_eV": -6.1, "upper_mark_eV": -4.1}, "In 5s": {"electrons_per_atom": 1.5, "centre_eV": -5.81, "lower_mark_eV": -8.8, "upper_mark_eV": -1.4}, "In 5p": {"electrons_per_atom": 2.8, "centre_eV": -3.35, "lower_mark_eV": -7.0, "upper_mark_eV": -0.5}}, "states_at_the_fermi_level_per_eV_per_atom": 0.3, "mean_states_per_eV_per_atom_in_ranges_from_the_fermi_level": {"−1.5 to 0 eV": 0.32, "−0.3 to 0 eV": 0.3, "0 to 0.3 eV": 0.27, "0 to 1.5 eV": 0.25}, "shares_at_the_fermi_level_percent": {"In 5p": 51, "In 5s": 8, "Au 5d": 7, "the rest": 34}, "states_at_the_fermi_level_per_eV_per_atom_of_its_element": {"Au 5d": 0.058, "In 5s": 0.074, "In 5p": 0.45}}, "ground_state": {"method": "r²SCAN", "program": "our DFT code", "energy_above_hull_meV_per_atom": 48, "magnetic_order": "none"}, "notes_on_the_results": {"notes": ["Within 1.5 eV of the Fermi level the density of states, per eV and atom and averaged over about 0.1 eV, is highest (0.41) at −0.50 eV. Within 1.5 eV of the Fermi level it is lowest (0.16) at +1.30 eV.", "The remaining notes are on the crystal's structure and ground state.", "The crystal lies 48 meV per atom above another structure of this formula, one from Alexandria in space group F-43m."]}, "run_times": {"this_property": ["Our DFT code, r²SCAN single point with density of states (9 atoms, 360 k-points, 1,900-point k-mesh for the density of states): 26 s on 16 vCPUs (AMD EPYC)."]}}